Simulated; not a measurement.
{"formula": "C10H8CdCl2I2N2", "space_group": "P2_1/c", "property": "orbital make-up of the electronic states", "method": {"name": "r²SCAN+rVV10, with Löwdin's projections of the states", "program": "our DFT code", "known_error": "In our tests on 61 crystals, our DFT code and VASP agreed within 0.05 eV on a centre and 1 point on a share nine times in ten, but another choice of orbitals often changes a share by 10 to 60% of itself, and typically moves a centre by 0.1 eV, or by 0.3 for an early metal's d and 0.7 for a metal's p."}, "notes": ["Our DFT code projects the states on free atoms' orbitals, made orthogonal by Löwdin's method, and our own script averages over energy, so counts and shares are approximate.", "A shell's centre is the mean energy of the middle 80% of its filled states, over all its element's atoms, and its marks are the means around their 10% and 90% points. Its count includes its share of the bonds, so a formally empty shell has one too.", "In our tests against measurement (in arXiv:1505.05245 and arXiv:2007.11150), r²SCAN put the d states of Zn and Cd 1.6 to 3.2 eV too high.", "Energies are from the valence-band top, and states are counted down to −12 eV, or −17 for Cd 4d. A shell may have gaps between its marks, so its centre is a mean and needn't be a level. Weight in a distant band can pull a mark far out, and the centre too.", "The shares of the highest filled and the lowest empty state are means over any states that are degenerate with them. Those within 0.3 eV can differ, since a flatter band nearby can outweigh that state.", "The rest of the states lies in shells that aren't named, such as most elements' outer s, or in no orbital, as between the atoms. Most metals' empty p shells aren't projected on, so their neighbours' counts and shares take in part of that weight.", "These states are calculated without spin–orbit coupling, which would split I 5p.", "The remaining notes are on the crystal's structure and ground state.", "The gap in r²SCAN+rVV10 is typically 20 to 30% too narrow, by our tests."], "caution": "Some of these results are doubtful; see the notes after them.", "structure": {"cell": {"a": 4.112, "b": 15.01, "c": 11.999, "beta": 92.63}, "sites": [["N", "4e", 0.0082, 0.1587, 0.0443], ["H", "4e", -0.0307, 0.0894, 0.6127], ["H", "4e", 0.2345, 0.7032, 0.7555], ["H", "4e", 0.1952, 0.636, 0.3044], ["H", "4e", 0.2166, 0.1943, 0.897], ["Cd", "2a", 0, 0, 0], ["C", "4e", 0.1304, 0.7235, 0.8328], ["C", "4e", -0.0187, 0.16, 0.5942], ["C", "4e", 0.1108, 0.687, 0.36], ["C", "4e", 0.118, 0.2191, 0.9734], ["C", "4e", 0.1108, 0.1903, 0.4964], ["I", "4e", 0.5112, 0.5314, 0.6739], ["Cl", "4e", 0.2648, 0.1162, 0.4016]], "relaxed_in": "r²SCAN+rVV10", "starting_structure": "a measured one from the Crystallography Open Database"}, "values": {"filled_shells": {"N 2p": {"electrons_per_atom": 3.6, "centre_eV": -4.91, "lower_mark_eV": -10.0, "upper_mark_eV": -1.8}, "H 1s": {"electrons_per_atom": 0.7, "centre_eV": -6.71, "lower_mark_eV": -10.9, "upper_mark_eV": -4.0}, "Cd 4d": {"electrons_per_atom": 10.0, "centre_eV": -7.58, "lower_mark_eV": -7.8, "upper_mark_eV": -7.3}, "C 2p": {"electrons_per_atom": 2.8, "centre_eV": -5.79, "lower_mark_eV": -10.6, "upper_mark_eV": -1.9}, "I 5p": {"electrons_per_atom": 5.6, "centre_eV": -1.28, "lower_mark_eV": -2.9, "upper_mark_eV": -0.6}, "Cl 3p": {"electrons_per_atom": 5.1, "centre_eV": -3.78, "lower_mark_eV": -7.0, "upper_mark_eV": -1.8}}, "shares_within_0.3_eV_of_the_valence_band_top_percent": {"I 5p": 94, "Cd 4d": 3, "C 2p": 1, "N 2p": 1, "the rest": 1}, "shares_within_0.3_eV_of_the_conduction_band_bottom_percent": {"C 2p": 68, "N 2p": 25, "the rest": 6}, "shares_of_the_highest_filled_state_percent": {"I 5p": 95, "Cd 4d": 3, "C 2p": 1, "N 2p": 1, "the rest": 1}, "shares_of_the_lowest_empty_state_percent": {"C 2p": 66, "N 2p": 25, "I 5p": 1, "the rest": 8}}, "ground_state": {"method": "r²SCAN+rVV10", "program": "our DFT code", "energy_above_hull_meV_per_atom": 305, "magnetic_order": "none"}, "notes_on_the_results": {"notes": ["What a shell has below the lowest energy that is counted, as in the 2s bands of N, O and F, is left out, so its count can be short. That limit may run through a band here, so the marks and centres of H 1s and C 2p may depend on it.", "The remaining notes are on the crystal's structure and ground state.", "Its cell's c ends 8% shorter than in the measured structure from which it began. The calculation leaves out thermal and zero-point expansion."]}, "run_times": {"this_property": ["Our DFT code, r²SCAN+rVV10 single point with density of states (50 atoms, 54 k-points, 280-point k-mesh for the density of states): 2.0 min on 16 vCPUs (AMD EPYC)."]}}